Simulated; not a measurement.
{"formula": "SrRu2Sb2", "space_group": "I4/mmm", "property": "optical response and colour of a metal", "method": {"name": "r²SCAN", "program": "dft", "known_error": "In our tests on 21 metals, its reflectance near 633 nm missed the measured one by 4 percentage points in the median, but by 19 to 28 in copper, TiN and AuAl₂, and in an earlier test by 38 in VN."}, "notes": ["The spectrum is that of independent particles, without local fields or spin–orbit coupling. The free electrons' damping isn't calculated, but taken as 0.1 eV. The transitions between bands are smeared by 0.1 eV, and their lifetimes, which would smooth peaks and dips, are left out.", "A reflectance is a flat surface's at normal incidence, and the colour is that of its mirror reflection in daylight. They and ε are means over polarisations. The film is free-standing and has that mean ε, and the sunlight is AM1.5G. The sphere is far smaller than the wavelength, and a value for a range is a mean over photon energy. The dip is the lowest clear local minimum from 390 to 750 nm, and its place is only rough.", "The lowest plasmon is taken as the first energy at which ε₁ rises through zero with an ε₂ under 2, or under 5 if that zero is sharp. The strongest peak of energy loss can lie far higher. Over 8 eV ε₁ often grazes zero, so the plasmon can be many eV wide, and another zero could have counted. Its energy hasn't been tested against measurement."], "values": {"unscreened_plasma_energy_of_free_electrons_eV": 3.41, "least_unscreened_plasma_energy_over_polarisations_eV": 2.99, "polarisation_of_plasmon_and_onset": "along c", "lowest_plasmon_eV": 11.93, "interband_onset_eV": null, "reflectance_percent": {"450 nm": 34, "550 nm": 49, "633 nm": 46, "650 nm": 47}, "permittivity_at_633_nm": {"ε1": 3.9, "ε2": 16}, "dip_in_reflectance": {"wavelength_nm": 440, "reflectance_percent": 34}, "interband_ε2": {"0.5 eV": 11, "0.75 eV": 13, "1 eV": 17, "1.25 eV": 18, "1.5 eV": 19, "2 eV": 16, "3 eV": 8.5, "5 eV": 6.7}, "colour_CIELAB": {"L*": 74, "a*": -4, "b*": 12, "C*": 13}, "sunlight_absorbed_by_an_opaque_piece_percent": 53, "daylight_through_a_10_nm_film_percent": 30, "width_of_hyperbolic_range_eV": 0.0, "absorption_of_a_small_sphere_in_water_um2_per_um3": {"400 to 700 nm": 18, "700 to 1350 nm": 6.6}, "mean_interband_ε2_from_800_to_2500_nm": 16}, "structure": {"cell": {"a": 4.463, "c": 11.39}, "sites": [["Sr", "2a", 0, 0, 0], ["Ru", "4d", 0, 0.5, 0.25], ["Sb", "4e", 0, 0, 0.3631]], "relaxed_in": "r²SCAN", "starting_structure": "a calculated one from the Materials Project"}, "ground_state": {"method": "r²SCAN", "program": "dft", "energy_above_hull_meV_per_atom": 48, "magnetic_order": "none"}, "notes_on_the_results": {"notes": ["The free electrons' plasma energy is 3.41 eV (3.0 across c and 4.1 along c). The plasmon is given for light polarised along c, where the crystal conducts best. That polarisation's ε₁ first rises through zero at 1.46 eV, but with an ε₂ of 7.7 that is too damped to count as a plasmon. The lowest zero that is sharp, or has little loss, is the plasmon at 11.93 eV.", "Up to 8 eV, the mean ε₂ of the transitions between bands has local peaks of 19 at 1.5 eV and 10 at 3.6 eV. For light polarised along c, the ε₂ of the transitions between bands is already over 1 at 0.3 eV, the lowest energy that is looked at, so no onset is given. A clear window, in which it stays under 1 just above the plasmon, is looked for only where the plasmon lies under 5 eV.", "At 633 nm, depending on the polarisation, it reflects 49% across c and 40% along c, a contrast of 9 points.", "The absorption of a small sphere of it in water has no strong, clear peak between 0.5 and 5 eV, but rises to 55 μm² per μm³ by 5 eV. The sphere's plasmon needs ε₁ near −3.5 and a small ε₂.", "From 7.03 eV to 8 eV, the highest that is looked at, ε₁ is negative for one polarisation and positive for another, and that is the widest of several such stretches. But to count as hyperbolic it has to be larger in size than ε₂ in both, and no such range is 0.05 eV wide. Within that stretch it comes nearest at 7.60 eV, where ε is 1.7 + 6.0i across c and −3.0 + 6.0i along c."]}, "run_times": {"this_property": ["r²SCAN single point with independent-particle optics (5 atoms, 512 k-points, 85 bands, k·p interpolation between the k-points): 55 s on 4 vCPUs (AMD EPYC)."]}}